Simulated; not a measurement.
{"series": "A molecule parts over two of the surface's atoms (the etchant: HF; the proton's relay: none; the surface: bare zinc-blende ZnS(110); the atoms to which its halves are drawn: Zn and S; the earlier steps' gas: HF)", "what_changes": "the number of earlier steps on that atom", "about": "These values are gathered from the members' own records, and the series may have further members that aren't given here. A pair of members is compared in the methods that have both. The methods disagree on it if two put it in opposite orders, each by more than any stated margin, and it's otherwise too close to tell if one is within that margin. Signs are counted likewise. A percentage is null where the mean size is within the margin. Agreement between methods doesn't show that they're right.", "quantities": [{"quantity": "the barrier from the lowest earlier minimum on the surface to the saddle, in eV", "methods_and_checks": ["Plane-wave PAW DFT on slabs in the DFT code, with no zero-point terms. A learned potential proposed the structures, r²SCAN+rVV10 converged them, and any other method is a single point on those. This sort of step hasn't been checked against measurements. Where 17 saddles from the same search were set against experiments, mostly for small molecules on silicon and metals, r²SCAN+rVV10's energy from the gas was off by 0.38 eV on average (70% of their mean size), and too low in 16. RPBE has no dispersion term, so can put a state that dispersion binds, as it does a large adsorbed molecule, far too high. The methods' agreement is therefore also counted without it."], "members": [{"member": "0", "r²SCAN+rVV10": 0.9, "HSE06-D3(BJ)": 0.99, "rev-vdW-DF2": 0.85, "RPBE": 0.85, "ωB97M-V": 1.04}, {"member": "1", "note": "Its own record lists a doubt. Its path starts after some of the surface's atoms have changed their bonds, whose barrier wasn't calculated.", "r²SCAN+rVV10": 1.41, "HSE06-D3(BJ)": 1.41, "rev-vdW-DF2": 1.38, "RPBE": 1.35, "ωB97M-V": 1.35}], "agreement": {"margin": 0.03, "all methods but RPBE": {"on_each_member's_sign": {"agree": 2, "disagree": 0}, "on_each_pair's_order": {"agree": 1, "disagree": 0}}, "all methods": {"on_each_member's_sign": {"agree": 2, "disagree": 0}, "on_each_pair's_order": {"agree": 1, "disagree": 0}}, "HSE06-D3(BJ) against r²SCAN+rVV10": {"on_each_member's_sign": {"agree": 2, "disagree": 0}, "on_each_pair's_order": {"agree": 1, "disagree": 0}, "mean_difference": 0.045, "mean_absolute_difference_as_percent_of_the_mean_size": 3.9, "mean_absolute_difference_in_changes_between_members_as_percent_of_their_mean_size": 17.6}, "rev-vdW-DF2 against r²SCAN+rVV10": {"on_each_member's_sign": {"agree": 2, "disagree": 0}, "on_each_pair's_order": {"agree": 1, "disagree": 0}, "mean_difference": -0.04, "mean_absolute_difference_as_percent_of_the_mean_size": 3.5, "mean_absolute_difference_in_changes_between_members_as_percent_of_their_mean_size": 3.9}, "ωB97M-V against r²SCAN+rVV10": {"on_each_member's_sign": {"agree": 2, "disagree": 0}, "on_each_pair's_order": {"agree": 1, "disagree": 0}, "mean_difference": 0.04, "mean_absolute_difference_as_percent_of_the_mean_size": 8.7, "mean_absolute_difference_in_changes_between_members_as_percent_of_their_mean_size": 39.2}, "RPBE against r²SCAN+rVV10": {"on_each_member's_sign": {"agree": 2, "disagree": 0}, "on_each_pair's_order": {"agree": 1, "disagree": 0}, "mean_difference": -0.055, "mean_absolute_difference_as_percent_of_the_mean_size": 4.8, "mean_absolute_difference_in_changes_between_members_as_percent_of_their_mean_size": 2.0}}}, {"quantity": "the largest rise on the whole way from the reactants to the products, any desorption included, in eV", "methods_and_checks": ["Plane-wave PAW DFT on slabs in the DFT code, with no zero-point terms. A learned potential proposed the structures, r²SCAN+rVV10 converged them, and any other method is a single point on those. This sort of step hasn't been checked against measurements. Where 17 saddles from the same search were set against experiments, mostly for small molecules on silicon and metals, r²SCAN+rVV10's energy from the gas was off by 0.38 eV on average (70% of their mean size), and too low in 16. RPBE has no dispersion term, so can put a state that dispersion binds, as it does a large adsorbed molecule, far too high. The methods' agreement is therefore also counted without it."], "members": [{"member": "0", "r²SCAN+rVV10": 0.9, "HSE06-D3(BJ)": 0.99, "rev-vdW-DF2": 0.85, "RPBE": 0.85, "ωB97M-V": 1.04}, {"member": "1", "note": "Its own record lists a doubt. Its path starts after some of the surface's atoms have changed their bonds, whose barrier wasn't calculated.", "r²SCAN+rVV10": 1.41, "HSE06-D3(BJ)": 1.41, "rev-vdW-DF2": 1.38, "RPBE": 1.35, "ωB97M-V": 1.35}], "agreement": {"margin": 0.03, "all methods but RPBE": {"on_each_member's_sign": {"agree": 2, "disagree": 0}, "on_each_pair's_order": {"agree": 1, "disagree": 0}}, "all methods": {"on_each_member's_sign": {"agree": 2, "disagree": 0}, "on_each_pair's_order": {"agree": 1, "disagree": 0}}, "HSE06-D3(BJ) against r²SCAN+rVV10": {"on_each_member's_sign": {"agree": 2, "disagree": 0}, "on_each_pair's_order": {"agree": 1, "disagree": 0}, "mean_difference": 0.045, "mean_absolute_difference_as_percent_of_the_mean_size": 3.9, "mean_absolute_difference_in_changes_between_members_as_percent_of_their_mean_size": 17.6}, "rev-vdW-DF2 against r²SCAN+rVV10": {"on_each_member's_sign": {"agree": 2, "disagree": 0}, "on_each_pair's_order": {"agree": 1, "disagree": 0}, "mean_difference": -0.04, "mean_absolute_difference_as_percent_of_the_mean_size": 3.5, "mean_absolute_difference_in_changes_between_members_as_percent_of_their_mean_size": 3.9}, "ωB97M-V against r²SCAN+rVV10": {"on_each_member's_sign": {"agree": 2, "disagree": 0}, "on_each_pair's_order": {"agree": 1, "disagree": 0}, "mean_difference": 0.04, "mean_absolute_difference_as_percent_of_the_mean_size": 8.7, "mean_absolute_difference_in_changes_between_members_as_percent_of_their_mean_size": 39.2}, "RPBE against r²SCAN+rVV10": {"on_each_member's_sign": {"agree": 2, "disagree": 0}, "on_each_pair's_order": {"agree": 1, "disagree": 0}, "mean_difference": -0.055, "mean_absolute_difference_as_percent_of_the_mean_size": 4.8, "mean_absolute_difference_in_changes_between_members_as_percent_of_their_mean_size": 2.0}}}, {"quantity": "the saddle's energy from the gas, in eV", "methods_and_checks": ["Plane-wave PAW DFT on slabs in the DFT code, with no zero-point terms. A learned potential proposed the structures, r²SCAN+rVV10 converged them, and any other method is a single point on those. This sort of step hasn't been checked against measurements. Where 17 saddles from the same search were set against experiments, mostly for small molecules on silicon and metals, r²SCAN+rVV10's energy from the gas was off by 0.38 eV on average (70% of their mean size), and too low in 16. RPBE has no dispersion term, so can put a state that dispersion binds, as it does a large adsorbed molecule, far too high. The methods' agreement is therefore also counted without it."], "members": [{"member": "0", "r²SCAN+rVV10": 0.27, "HSE06-D3(BJ)": 0.44, "rev-vdW-DF2": 0.33, "RPBE": 0.61, "ωB97M-V": 0.46}, {"member": "1", "note": "Its own record lists a doubt. Its path starts after some of the surface's atoms have changed their bonds, whose barrier wasn't calculated.", "r²SCAN+rVV10": -0.12, "HSE06-D3(BJ)": 0.0, "rev-vdW-DF2": 0.06, "RPBE": 0.43, "ωB97M-V": -0.08}], "agreement": {"margin": 0.03, "all methods but RPBE": {"on_each_member's_sign": {"agree": 1, "disagree": 1}, "on_each_pair's_order": {"agree": 1, "disagree": 0}}, "all methods": {"on_each_member's_sign": {"agree": 1, "disagree": 1}, "on_each_pair's_order": {"agree": 1, "disagree": 0}}, "HSE06-D3(BJ) against r²SCAN+rVV10": {"on_each_member's_sign": {"agree": 1, "disagree": 0, "too_close_to_tell": 1}, "on_each_pair's_order": {"agree": 1, "disagree": 0}, "mean_difference": 0.145, "mean_absolute_difference_as_percent_of_the_mean_size": 74.4, "mean_absolute_difference_in_changes_between_members_as_percent_of_their_mean_size": 12.8}, "rev-vdW-DF2 against r²SCAN+rVV10": {"on_each_member's_sign": {"agree": 1, "disagree": 1}, "on_each_pair's_order": {"agree": 1, "disagree": 0}, "mean_difference": 0.12, "mean_absolute_difference_as_percent_of_the_mean_size": 61.5, "mean_absolute_difference_in_changes_between_members_as_percent_of_their_mean_size": 30.8}, "ωB97M-V against r²SCAN+rVV10": {"on_each_member's_sign": {"agree": 2, "disagree": 0}, "on_each_pair's_order": {"agree": 1, "disagree": 0}, "mean_difference": 0.115, "mean_absolute_difference_as_percent_of_the_mean_size": 59.0, "mean_absolute_difference_in_changes_between_members_as_percent_of_their_mean_size": 38.5}, "RPBE against r²SCAN+rVV10": {"on_each_member's_sign": {"agree": 1, "disagree": 1}, "on_each_pair's_order": {"agree": 1, "disagree": 0}, "mean_difference": 0.445, "mean_absolute_difference_as_percent_of_the_mean_size": 228.2, "mean_absolute_difference_in_changes_between_members_as_percent_of_their_mean_size": 53.8}}}, {"quantity": "the adsorption energy, in eV", "methods_and_checks": ["Plane-wave PAW DFT on slabs in the DFT code, with no zero-point terms. A learned potential proposed the structures, r²SCAN+rVV10 converged them, and any other method is a single point on those. This sort of step hasn't been checked against measurements. Where 17 saddles from the same search were set against experiments, mostly for small molecules on silicon and metals, r²SCAN+rVV10's energy from the gas was off by 0.38 eV on average (70% of their mean size), and too low in 16. RPBE has no dispersion term, so can put a state that dispersion binds, as it does a large adsorbed molecule, far too high. The methods' agreement is therefore also counted without it."], "members": [{"member": "0", "r²SCAN+rVV10": -0.64, "HSE06-D3(BJ)": -0.55, "rev-vdW-DF2": -0.52, "RPBE": -0.23, "ωB97M-V": -0.58}, {"member": "1", "note": "Its own record lists a doubt. Its path starts after some of the surface's atoms have changed their bonds, whose barrier wasn't calculated.", "r²SCAN+rVV10": -1.52, "HSE06-D3(BJ)": -1.41, "rev-vdW-DF2": -1.32, "RPBE": -0.92, "ωB97M-V": -1.43}], "agreement": {"margin": 0.03, "all methods but RPBE": {"on_each_member's_sign": {"agree": 2, "disagree": 0}, "on_each_pair's_order": {"agree": 1, "disagree": 0}}, "all methods": {"on_each_member's_sign": {"agree": 2, "disagree": 0}, "on_each_pair's_order": {"agree": 1, "disagree": 0}}, "HSE06-D3(BJ) against r²SCAN+rVV10": {"on_each_member's_sign": {"agree": 2, "disagree": 0}, "on_each_pair's_order": {"agree": 1, "disagree": 0}, "mean_difference": 0.1, "mean_absolute_difference_as_percent_of_the_mean_size": 9.3, "mean_absolute_difference_in_changes_between_members_as_percent_of_their_mean_size": 2.3}, "rev-vdW-DF2 against r²SCAN+rVV10": {"on_each_member's_sign": {"agree": 2, "disagree": 0}, "on_each_pair's_order": {"agree": 1, "disagree": 0}, "mean_difference": 0.16, "mean_absolute_difference_as_percent_of_the_mean_size": 14.8, "mean_absolute_difference_in_changes_between_members_as_percent_of_their_mean_size": 9.1}, "ωB97M-V against r²SCAN+rVV10": {"on_each_member's_sign": {"agree": 2, "disagree": 0}, "on_each_pair's_order": {"agree": 1, "disagree": 0}, "mean_difference": 0.075, "mean_absolute_difference_as_percent_of_the_mean_size": 6.9, "mean_absolute_difference_in_changes_between_members_as_percent_of_their_mean_size": 3.4}, "RPBE against r²SCAN+rVV10": {"on_each_member's_sign": {"agree": 2, "disagree": 0}, "on_each_pair's_order": {"agree": 1, "disagree": 0}, "mean_difference": 0.505, "mean_absolute_difference_as_percent_of_the_mean_size": 46.8, "mean_absolute_difference_in_changes_between_members_as_percent_of_their_mean_size": 21.6}}}, {"quantity": "the reaction energy, in eV", "methods_and_checks": ["Plane-wave PAW DFT on slabs in the DFT code, with no zero-point terms. A learned potential proposed the structures, r²SCAN+rVV10 converged them, and any other method is a single point on those. This sort of step hasn't been checked against measurements. Where 17 saddles from the same search were set against experiments, mostly for small molecules on silicon and metals, r²SCAN+rVV10's energy from the gas was off by 0.38 eV on average (70% of their mean size), and too low in 16. RPBE has no dispersion term, so can put a state that dispersion binds, as it does a large adsorbed molecule, far too high. The methods' agreement is therefore also counted without it."], "members": [{"member": "0", "note": "Its path ends as F (on 1 Zn) + H (on 1 S), with the surface's Zn49–S60 parted. It's to the lowest product found, which is at another bond or site than the path. The path's own is +0.26 eV in r²SCAN+rVV10.", "r²SCAN+rVV10": 0.12, "HSE06-D3(BJ)": 0.26, "rev-vdW-DF2": 0.17, "RPBE": 0.44, "ωB97M-V": 0.19}, {"member": "1", "note": "Its own record lists a doubt. Its path starts after some of the surface's atoms have changed their bonds, whose barrier wasn't calculated. Its path ends as *ZnF–F + H (on 1 S).", "r²SCAN+rVV10": -0.41, "HSE06-D3(BJ)": -0.2, "rev-vdW-DF2": -0.21, "RPBE": 0.19, "ωB97M-V": -0.31}], "agreement": {"margin": 0.03, "all methods but RPBE": {"on_each_member's_sign": {"agree": 2, "disagree": 0}, "on_each_pair's_order": {"agree": 1, "disagree": 0}}, "all methods": {"on_each_member's_sign": {"agree": 1, "disagree": 1}, "on_each_pair's_order": {"agree": 1, "disagree": 0}}, "HSE06-D3(BJ) against r²SCAN+rVV10": {"on_each_member's_sign": {"agree": 2, "disagree": 0}, "on_each_pair's_order": {"agree": 1, "disagree": 0}, "mean_difference": 0.175, "mean_absolute_difference_as_percent_of_the_mean_size": 66.0, "mean_absolute_difference_in_changes_between_members_as_percent_of_their_mean_size": 13.2}, "rev-vdW-DF2 against r²SCAN+rVV10": {"on_each_member's_sign": {"agree": 2, "disagree": 0}, "on_each_pair's_order": {"agree": 1, "disagree": 0}, "mean_difference": 0.125, "mean_absolute_difference_as_percent_of_the_mean_size": 47.2, "mean_absolute_difference_in_changes_between_members_as_percent_of_their_mean_size": 28.3}, "ωB97M-V against r²SCAN+rVV10": {"on_each_member's_sign": {"agree": 2, "disagree": 0}, "on_each_pair's_order": {"agree": 1, "disagree": 0}, "mean_difference": 0.085, "mean_absolute_difference_as_percent_of_the_mean_size": 32.1, "mean_absolute_difference_in_changes_between_members_as_percent_of_their_mean_size": 5.7}, "RPBE against r²SCAN+rVV10": {"on_each_member's_sign": {"agree": 1, "disagree": 1}, "on_each_pair's_order": {"agree": 1, "disagree": 0}, "mean_difference": 0.46, "mean_absolute_difference_as_percent_of_the_mean_size": 173.6, "mean_absolute_difference_in_changes_between_members_as_percent_of_their_mean_size": 52.8}}}]}